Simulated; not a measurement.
{"step": "CoH(PF3)4* → Co(PF3)4* + H*", "covered_by": "Co*, 9 in the cell, or 6.1 a nm²", "face": "CoSi₂(111)", "about": "Part of a network of reactions for the thermal atomic layer deposition of CoSi2 on itself. The slab was cut from the crystal at rev-vdW-DF2's lattice (a = 5.349 Å), and is 10.7 Å thick, with its lowest 50% of atoms held and Si outermost. In rev-vdW-DF2 it had the lowest surface energy of 18 endings of 9 low-index faces that aren't polar, each in its smallest cell, at chemical potentials midway between those of the film's equilibria with its two neighbouring solids. In rev-vdW-DF2's tests of this slab with Cl, CO and an adatom, a finer k-mesh than the energies' moved an energy of adsorption by up to 0.02 eV (1.6%), a wider cell (where the site was the same) by 0.01 eV (1.2%), and more held layers by 0.09 eV (7.5%), where the percentages are of those energies' mean size.", "method": "Plane-wave PAW DFT in our DFT code. rev-vdW-DF2 made the structures and vibrations, from starts that learned potentials proposed, and r²SCAN+rVV10, optB88-vdW and RPBE are single points on those structures. optB88-vdW is close kin to rev-vdW-DF2, so their agreement shows little. RPBE has no dispersion, so it binds large fragments too weakly, to the slab and to each other. A star marks what is adsorbed. Energies are electronic, with no zero-point energy unless they say so. PET-MAD ran with D3 dispersion. The slab is Co48Si96, with its lowest 72 atoms held, in a cell of 1.49 nm² by 30 Å, with a dipole correction. Its k-mesh is 2×2 shifted for structures and 3×3 shifted for energies, which are extrapolated from a Gaussian smearing of 0.2 eV. Each energy had a search for lower electronic states. rev-vdW-DF2's also tested for a magnet, and the other methods have spin only where it found one. But r²SCAN+rVV10, which favours magnets, was tried with spin on this layer in any case. In a bond or a structure the slab's atoms are marked (s) and the layer's (l), and z is from the slab's highest atom under the layer alone. Atoms count as bonded within 1.22 times the sum of their covalent radii plus 0.1 Å, and hollows of different stacking aren't told apart. Wavenumbers are with the slab held still, so by the reduced mass the stretch of a bond to one of its atoms is too low, by up to about half where that atom is much the lighter. The layer is held still too, so the stretch of a heavy atom's bond to one of its light atoms can be several times too low. The layer serves as the surface. Its atoms stay near their places in the lowest arrangement found in which all touch the slab, and none of the slab's moves by over about 1.8 Å. Each energy is taken against that layer alone. Whatever the equation names is added to the whole layer. Whether such a layer would form, or last at a process's temperature, isn't tested here. Each reactant and product is at its lowest found, in a cell of its own with the whole layer.", "the_layer_alone_in_rev-vdW-DF2": {"copies_by_their_bonds": {"Co to 3 Co and 4 Si": 9}}, "search": "The learned potential PET-MAD began 18 scans and 40 guesses with the bonds half made, and refined the lowest. Another search began from a low pose of CoH(PF3)4* that DFT had relaxed. DFT tried only the lowest few paths, and a lower one may exist. Moves between sites are taken to be faster than the step.", "known_errors": ["Against 15 barriers of small molecules on Ru, Rh, Ir and NiAl, derived from measurements (three are those of functionals that match molecular beams, one of them RPBE), the mean absolute error was 0.41 eV (46% of the mean size) in rev-vdW-DF2, 0.50 (55%) in r²SCAN+rVV10, 0.35 (39%) in optB88-vdW and 0.16 (18%) in RPBE. On average rev-vdW-DF2 put the 7 from the gas 0.56 eV (77%) too low, the 5 splittings on the surface 0.29 eV (31%) too low and the 3 recombinations 0.28 eV (22%) too high. In rev-vdW-DF2, 29 differences between them of over 0.2 eV (0.87 on average) were 58% off, and 86% had the right sign. So rev-vdW-DF2 missed our pass mark (0.2 eV and 25%, with differences under 50% off and 85% right in sign). RPBE met it. Trends between faces are barely tested. No measured case had a halogen, a precursor or a large ligand, or was on Mo or a silicide.", "In all 26 whole reactions that were checked against tabulated enthalpies (of metal halides, carbonyls and RuO₄), all four methods put the way from the gaseous precursor to the film too far uphill, by a mean 1.6 to 1.9 eV a molecule (47% to 57% of the mean size). Their spread doesn't show this error, and how it's shared among the steps is unknown.", "That check is of clean faces. Among spectators only two values were checked, water's binding among O on Ru and CO's barrier to burning among O on Rh (with 0.44 of a layer, against the measured 0.5), and the mean absolute error was 0.18 eV (20% of the mean size) in rev-vdW-DF2, 0.33 (37%) in r²SCAN+rVV10, 0.18 (21%) in optB88-vdW and 0.27 (30%) in RPBE. These are too few for a pass.", "A lower arrangement may exist. A fragment that is no step's reactant has seldom had such a start.", "Of 161 random states and tops on covered faces, a search twice as long from another seed found one lower by over 0.1 eV for 29 (18%), by 1.12 eV at most, and only a higher one for 25. It found one for 1 of the 2 that had none.", "In 14 random cases with no spin in the narrower cells, VASP's r²SCAN+rVV10 gave the saddles' heights over their two ends within 0.008 eV of this program's on average (1.0% of their mean size), and 0.04 eV at worst."], "outcome": "The top is a saddle that was converged on DFT's forces, with a negative curvature along its mode. DFT relaxations from its two sides gave the structures before and after it. Those could stop at 0.05 eV/Å, so either may be a shelf and no true minimum.", "top_above_the_reactants_eV": {"covered": {"rev-vdW-DF2": 0.06, "r²SCAN+rVV10": -0.07, "optB88-vdW": 0.09, "RPBE": 0.34, "range": "0.41 eV, 293% of their mean size (0.16 eV without RPBE)"}, "clean": {"rev-vdW-DF2": 0.88, "r²SCAN+rVV10": 0.97, "optB88-vdW": 0.88, "RPBE": 1.32}}, "top_above_the_free_molecule_eV": {"covered": {"rev-vdW-DF2": -0.94, "r²SCAN+rVV10": -1.21, "optB88-vdW": -1.14, "RPBE": 0.7, "range": "1.91 eV, 191% of their mean size (0.27 eV without RPBE)", "signs": "differ, but only by RPBE's"}, "clean": {"rev-vdW-DF2": 0.33, "r²SCAN+rVV10": 0.36, "optB88-vdW": 0.13, "RPBE": 1.59}}, "rise_of_the_top_from_the_clean_face_eV": {"rev-vdW-DF2": -1.27, "r²SCAN+rVV10": -1.57, "optB88-vdW": -1.28, "RPBE": -0.9, "range": "0.67 eV, 53% of their mean size (0.30 eV without RPBE)", "signs": "agree"}, "rates": {"about": "By transition-state theory, at kT/h over the highest in free energy of the top and the two sides, with no tunnelling, diffusion or count of equivalent paths. Where two fragments meet, a constant is per site, and is to be multiplied by both coverages. The adsorbate's atoms vibrate harmonically on a rigid slab, with imaginary modes and those under 50 cm⁻¹ raised to that, which understates the entropy of what is loosely bound. They leave out the layer's own vibrations and the entropy of its arrangements. The products apart have no energy here, so no rise to them is counted.", "°C": [200, 300, 400], "forward": {"rev-vdW-DF2_zero_point_change_to_the_top_eV": 0.0, "rev-vdW-DF2_prefactor_over_the_top_at_300_°C_per_s": "7.6e+11", "log10_rate_constant_per_s": {"rev-vdW-DF2": [11.2, 11.3, 11.4], "r²SCAN+rVV10": [12.6, 12.5, 12.4], "optB88-vdW": [10.9, 11.1, 11.2], "RPBE": [8.2, 8.8, 9.3], "range": [4.4, 3.7, 3.1], "range_without_RPBE": [1.7, 1.4, 1.2]}}, "from_the_gas": {"about": "Of an ideal gas that is trapped at every collision, and then either leaves or takes this step, on 15 sites a nm².", "collisions_per_site_and_s_at_10_Pa": [4000.0, 3600.0, 3300.0], "log10_chance_per_collision": {"rev-vdW-DF2": [0.0, 0.0, 0.0], "r²SCAN+rVV10": [0.0, 0.0, 0.0], "optB88-vdW": [0.0, 0.0, 0.0], "RPBE": [-13.1, -11.7, -10.7], "range": [13.1, 11.7, 10.7], "range_without_RPBE": [0.0, 0.0, 0.0]}}}, "in_rev-vdW-DF2": {"apart": {"CoH(PF3)4*": "H to 1 Co"}, "along_the_path": {"before": {"eV_against_the_top_on_the_structures_mesh": -0.06, "parting_Co1–H18_Å": 1.68, "bonded": "H to 1 Co"}, "top": {"eV_against_the_top_on_the_structures_mesh": 0.0, "parting_Co1–H18_Å": 2.19, "bonded": "H to 1 Co"}, "after": {"eV_against_the_top_on_the_structures_mesh": -0.02, "parting_Co1–H18_Å": 2.6, "bonded": "H to 1 Co and 1 Si"}}, "at_the_top": {"bonds_to_the_slab_Å": {"H18–Co(l)": [1.52]}, "own_bonds_Å": {"Co1–P3": 2.06, "F2–P3": 1.61, "P3–F4": 1.59, "P3–F5": 1.62, "Co1–P7": 2.09, "F6–P7": 1.59, "P7–F8": 1.59, "P7–F9": 1.61, "Co1–P11": 2.08, "F10–P11": 1.57, "P11–F12": 1.57, "P11–F13": 1.57, "Co1–P15": 2.07, "F14–P15": 1.59, "P15–F16": 1.6, "P15–F17": 1.62}, "bader_charge_e": -0.66, "bader_charges_e": {"Co1": 0.0, "F2": -0.81, "P3": 2.23, "F4": -0.79, "F5": -0.81, "F6": -0.79, "P7": 2.29, "F8": -0.81, "F9": -0.81, "F10": -0.79, "P11": 2.42, "F12": -0.79, "F13": -0.79, "F14": -0.82, "P15": 2.23, "F16": -0.79, "F17": -0.82}, "work_function_eV": {"the_layer_alone": 4.77, "with_it": 5.01}, "wavenumbers_cm-1": "247i 23 27 31 40 43 56 64 69 74 78 84 87 95 103 118 168 182 184 201 213 216 217 221 230 321 329 334 342 345 357 362 369 382 392 393 434 487 490 493 502 691 702 714 744 768 789 795 796 807 850 853 867 1768", "structure_Å": "Co1 0.00 0.00 3.34; F2 0.39 -3.12 2.58; P3 1.03 -1.79 3.21; F4 1.47 -2.49 4.57; F5 2.48 -1.94 2.51; F6 1.46 2.50 4.59; P7 1.00 1.83 3.23; F8 2.38 2.02 2.46; F9 0.28 3.14 2.66; F10 1.20 0.04 6.25; P11 -0.13 0.00 5.41; F12 -0.89 1.17 6.14; F13 -0.82 -1.21 6.15; F14 -2.84 -1.21 2.27; P15 -2.05 -0.06 3.03; F16 -2.90 -0.19 4.37; F17 -2.92 1.20 2.50; H18 1.05 0.12 1.42; Co(l) -0.10 -0.02 0.43"}}, "notes": ["CoH(PF3)4* is bound differently on the clean face (no bond to the slab), so the two faces' values are of unlike states.", "CoH(PF3)4* is taken as it lands from the gas, with no full bond from its Co to the slab. A form with one may be much lower, and may be the one in which it lands on another face.", "Where a top lies below the reactants or the products, the barrier is only the rise to the higher of those.", "In RPBE the reactant lies above the free molecule at this structure, so barriers and rates from that state mean little there."], "doubts": ["Some of these results are doubtful; see the notes after them."], "notes_on_the_results": {"doubts": ["CoH(PF3)4* has a moment in r²SCAN+rVV10 that differs from rev-vdW-DF2's by over 2 μB, so that energy may include the slab's own magnetism.", "In rev-vdW-DF2 2 of 4 starts of CoH(PF3)4* didn't stay as they were. The lowest of those became CoH(PF2)(PF3)2* + PF3* + F*, 1.69 eV below the given state, which may be short-lived.", "The top has a moment in r²SCAN+rVV10 that differs from rev-vdW-DF2's by over 2 μB, so that energy may include the slab's own magnetism.", "The layer alone has a moment in r²SCAN+rVV10 that differs from rev-vdW-DF2's by over 2 μB, so that energy may include the slab's own magnetism."]}, "run_times": ["a search for a fragment's layers with the learned potential PET-MAD (179 atoms): 6,278 s on 16 vCPUs (AMD EPYC).", "anneals by molecular dynamics, and relaxations with a learned potential, and not DFT (153 atoms): 101 s on one shared H100.", "relaxations with a learned potential, and not DFT (153 atoms): 1 s on one shared H100.", "rev-vdW-DF2 relaxation of a slab in our DFT code, 4 runs (153 atoms): 255 to 503 s each on 16 vCPUs (AMD EPYC, Intel Xeon).", "rev-vdW-DF2 single point on a slab in our DFT code, with a search for lower electronic states, 3 runs (153 atoms): 82 to 1,539 s each on 16 vCPUs (AMD EPYC, Intel Xeon).", "a search for a fragment's poses with the learned potential PET-MAD (171 atoms): 3,571 s on 16 vCPUs (AMD EPYC).", "a search for a step's saddles with the learned potential PET-MAD, 2 runs (171 atoms): 2,121 to 5,592 s each on 16 vCPUs (AMD EPYC, Intel Xeon).", "rev-vdW-DF2 search for a saddle and its ends in our DFT code, with the learned potential PET-MAD choosing the steps, 3 runs (171 atoms): 4,769 to 12,753 s each on 16 vCPUs (Intel Xeon).", "r²SCAN+rVV10 single point on a slab in our DFT code, with a search for lower electronic states, 2 runs (153 to 171 atoms): 297 to 321 s each on 16 vCPUs (AMD EPYC).", "optB88-vdW single point on a slab in our DFT code, with a search for lower electronic states, 2 runs (153 to 171 atoms): 110 to 361 s each on 16 vCPUs (AMD EPYC, Intel Xeon).", "RPBE single point on a slab in our DFT code, with a search for lower electronic states, 2 runs (153 to 171 atoms): 88 to 279 s each on 16 vCPUs (AMD EPYC, Intel Xeon).", "r²SCAN+rVV10 single point on a slab in our DFT code, with a search for lower electronic states, 2 runs (153 to 171 atoms): 686 to 2,520 s each on 32 vCPUs (AMD EPYC, Intel Xeon).", "rev-vdW-DF2 relaxation of a held top in our DFT code, with the learned potential PET-MAD choosing the steps (171 atoms): 298 s on 16 vCPUs (Intel Xeon).", "rev-vdW-DF2 single point on a slab in our DFT code, with a search for lower electronic states (171 atoms): 609 s on 32 vCPUs (Intel Xeon).", "rev-vdW-DF2 force constants of an adsorbate by finite differences in our DFT code, 3 runs (171 atoms): 1,888 to 2,849 s each on 16 vCPUs (AMD EPYC, Intel Xeon)."]}